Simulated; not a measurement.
{"formula": "Rb4CdBr6", "space_group": "R-3c", "property": "electronic permittivity and Born charges", "method": {"name": "HSE06 perturbation theory, with the ions held, on the structure from r²SCAN+rVV10", "program": "dft", "known_error": "In our tests of HSE06 on 19 crystals without moments, the electronic permittivity was typically 2% from the measured one, and at worst 35% too low."}, "notes": ["The indices and the reflectance, at normal incidence, hold well below the gap and above the vibrations, and the polarisability is by Clausius and Mossotti's relation. A single permittivity is a mean over directions, and the single index and the reflectance follow from the mean electronic permittivity. The principal indices are listed lowest first, and the birefringence is their spread.", "Tensors have x along a and y in the plane of a and b, and a Born tensor is that of the atom at its site's listed position, with a row for each direction of the field. An element's sites are numbered in the structure's order.", "The structure's stability wasn't tested in HSE06.", "The remaining notes are on the crystal's structure and ground state.", "The gap of a halide in r²SCAN+rVV10 is typically 25 to 35% too narrow, by our tests."], "structure": {"cell": {"a": 12.919, "c": 16.189}, "sites": [["Rb", "6a", 0, 0, 0.25], ["Rb", "18e", 0.3773, 0, 0.25], ["Cd", "6b", 0, 0, 0], ["Br", "36f", 0.0304, 0.1908, 0.4]], "relaxed_in": "r²SCAN+rVV10", "starting_structure": "a measured one from the Crystallography Open Database"}, "values": {"electronic_permittivity": 2.8, "refractive_index": 1.67, "principal_refractive_indices": [1.674, 1.675, 1.675], "birefringence": 0.001, "reflectance_below_the_gap": 0.064, "electronic_polarisability_Å3_per_formula_unit": 35.0, "electronic_permittivity_tensor": [[2.81, 0, 0], [0, 2.81, 0], [0, 0, 2.8]], "born_charges_e": [{"site": "Rb1", "mean": 1.15, "tensor": [[0.95, 0, 0], [0, 0.95, 0], [0, 0, 1.57]]}, {"site": "Rb2", "mean": 1.23, "tensor": [[1.19, 0, 0], [0, 1.36, 0.18], [0, 0.15, 1.15]]}, {"site": "Cd", "mean": 2.38, "tensor": [[2.37, 0.05, 0], [-0.05, 2.37, 0], [0, 0, 2.39]]}, {"site": "Br", "mean": -1.21, "tensor": [[-1.06, 0.16, -0.12], [0.12, -1.32, 0.24], [-0.11, 0.22, -1.23]]}]}, "ground_state": {"method": "r²SCAN+rVV10", "program": "dft", "energy_above_hull_meV_per_atom": 0, "magnetic_order": "none"}, "run_times": {"this_property": ["HSE06 single point (22 atoms, 4 k-points): 12 s on 16 vCPUs (AMD EPYC).", "HSE06 DFPT permittivity and Born charges with their ground state (22 atoms, 4 k-points, further k-points of its own for the field's response): 47 s on 32 vCPUs (AMD EPYC).", "Together these used 28 vCPU-minutes."]}}